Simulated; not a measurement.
{"formula": "Y2Zn3Ga4Al", "space_group": "P-4m2", "property": "orbital make-up of the electronic states", "method": {"name": "r²SCAN, with Löwdin's projections of the states", "program": "our DFT code", "known_error": "In our tests on 61 crystals, our DFT code and VASP agreed within 0.05 eV on a centre and 1 point on a share nine times in ten, but another choice of orbitals often changes a share by 10 to 60% of itself, and typically moves a centre by 0.1 eV, or by 0.3 for an early metal's d and 0.7 for a metal's p."}, "notes": ["Our DFT code projects the states on free atoms' orbitals, made orthogonal by Löwdin's method, and our own script averages over energy, so counts and shares are approximate.", "A shell's centre is the mean energy of the middle 80% of its filled states, over all its element's atoms, and its marks are the means around their 10% and 90% points. Its count includes its share of the bonds, so a formally empty shell has one too.", "In our tests against measurement (in arXiv:1505.05245 and arXiv:2007.11150), r²SCAN put the d states of Zn and Cd 1.6 to 3.2 eV too high.", "Energies are from the Fermi level, and states are counted down to −17 eV. A shell may have gaps between its marks, so its centre is a mean and needn't be a level. Weight in a distant band can pull a mark far out, and the centre too.", "Densities of states are of both spins, and are converged to about 5%, except beside narrow peaks and in dips. Those at the Fermi level are averaged over about 0.1 eV, so beside a steep edge they take in its tail.", "The rest of the states lies in shells that aren't named, such as most elements' outer s, or in no orbital, as between the atoms. Most metals' empty p shells aren't projected on, so their neighbours' counts and shares take in part of that weight.", "The d shell of Y is wide enough to take in part of the neighbours' states, so its weight in the filled states and at the Fermi level can be too high."], "structure": {"cell": {"a": 4.104, "c": 10.75}, "sites": [["Y", "2g", 0, 0.5, 0.2538], ["Zn", "1a", 0, 0, 0], ["Zn", "2g", 0, 0.5, 0.6364], ["Ga", "1c", 0.5, 0.5, 0.5], ["Ga", "1d", 0, 0, 0.5], ["Ga", "2g", 0, 0.5, 0.8574], ["Al", "1b", 0.5, 0.5, 0]], "relaxed_in": "r²SCAN", "starting_structure": "a calculated one from the Alexandria database"}, "values": {"filled_shells": {"Y 4d": {"electrons_per_atom": 2.3, "centre_eV": -2.64, "lower_mark_eV": -7.3, "upper_mark_eV": -0.5}, "Zn 3d": {"electrons_per_atom": 9.9, "centre_eV": -8.09, "lower_mark_eV": -8.4, "upper_mark_eV": -7.7}, "Ga 4s": {"electrons_per_atom": 1.2, "centre_eV": -7.21, "lower_mark_eV": -10.2, "upper_mark_eV": -2.9}, "Ga 4p": {"electrons_per_atom": 2.8, "centre_eV": -3.5, "lower_mark_eV": -8.0, "upper_mark_eV": -1.0}, "Al 3p": {"electrons_per_atom": 2.3, "centre_eV": -4.4, "lower_mark_eV": -9.0, "upper_mark_eV": -1.4}}, "states_at_the_fermi_level_per_eV_per_atom": 0.26, "mean_states_per_eV_per_atom_in_ranges_from_the_fermi_level": {"−1.5 to 0 eV": 0.28, "−0.3 to 0 eV": 0.19, "0 to 0.3 eV": 0.22, "0 to 1.5 eV": 0.35}, "shares_at_the_fermi_level_percent": {"Y 4d": 40, "Ga 4p": 35, "Ga 4s": 8, "Al 3p": 4, "Zn 3d": 2, "the rest": 11}, "states_at_the_fermi_level_per_eV_per_atom_of_its_element": {"Y 4d": 0.51, "Zn 3d": 0.013, "Ga 4s": 0.054, "Ga 4p": 0.23, "Al 3p": 0.11}}, "ground_state": {"method": "r²SCAN", "program": "our DFT code", "energy_above_hull_meV_per_atom": 14, "magnetic_order": "none"}, "notes_on_the_results": {"notes": ["Within 1.5 eV of the Fermi level the density of states, per eV and atom and averaged over about 0.1 eV, is highest (0.50) at the upper end of that range. Within 1.5 eV of the Fermi level it is lowest (0.16) at −0.25 eV."]}, "run_times": {"this_property": ["Our DFT code, r²SCAN single point with density of states (10 atoms, 324 k-points, 1,536-point k-mesh for the density of states): 26 s on 16 vCPUs (AMD EPYC)."]}}